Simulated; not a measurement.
{"title": "On fluorinated β-Ga₂O₃(010), with 11.6 F per nm², HI hands one I to one Ga atom, and leaves with one of the surface's halogen atoms", "sort": "barrier of a ligand exchange", "process": "A model of a step in thermal atomic layer etching. Materials and reagents are varied systematically, so this pair needn't be a known or workable etch.", "equation": "F* + HI → I* + HF", "notation": "A star marks what is bound to the surface. Each gas is the one written molecule, though some would condense or form dimers, as those of Al and Ga do strongly.", "surface": "fluorinated β-Ga₂O₃(010), with 11.6 F per nm². The reacting atom is one of the top Ga atoms, chosen for its bonds to F. It starts with 3 F and 2 O as neighbours, of which no F is terminal. Only paths that hand the ligand to that atom were searched.", "series": [{"series": "On fluorides and fluorinated surfaces, HI hands one I to a metal atom, and leaves with one of the surface's halogen atoms", "what_changes": "the surface", "here": "fluorinated β-Ga₂O₃(010), with 11.6 F per nm²"}, {"series": "On fluorinated β-Ga₂O₃(010), with 11.6 F per nm², a reagent hands one I to one Ga atom, and leaves with one of the surface's halogen atoms", "what_changes": "the reagent", "here": "HI"}, {"series": "On fluorinated β-Ga₂O₃(010), with 11.6 F per nm², HL hands one L to one Ga atom, and leaves with one of the surface's halogen atoms", "what_changes": "the ligand L", "here": "I"}], "method": {"slab": "The slab was cut from the bulk crystal, with 6 planes, of which the lowest 2 are held. Some of the top layer's O were each exchanged for two F, at places that were sought with the learned potential PET-MAD and ranked in r²SCAN+rVV10. Its back has the same ending, which is held too. For this record DFT relaxed all but the 48 held atoms of the slab's 136 (Ga₄₈O₅₆F₃₂), in a periodic cell of 11.59 by 12.21 Å at 104° (1.37 nm²) that is 25 Å high.", "dft": "Plane-wave PAW DFT, with a cutoff of 570 eV (around which the plane waves fade out), the Γ point alone, Gaussian smearing of 0.02 eV and a dipole correction. Each gas is one molecule in a box, at the same cutoff. Structures were converged on r²SCAN+rVV10's own forces, to 0.03 eV/Å unless a doubt says otherwise, by our optimiser, in which a learned potential only chooses the next point. Each energy is then a single point with a search for lower electronic states, magnetic ones included. The values in HSE06-D3(BJ), rev-vdW-DF2, RPBE and ωB97M-V are such single points on r²SCAN+rVV10's structures, and not those methods' own minima or saddles. RPBE has no dispersion term, so can put a state that dispersion binds, as it does a large adsorbed molecule, far too high.", "search": "Paths were searched with the potential PET-MAD (PET-MAD-S 1.6, learned from r²SCAN without spin), with D3(BJ) added. From 16 choices of reacting atoms it relaxed 193 poses with the bonds half made, tried to climb from 23 of them to saddles, and drove the bonds from 20 other starts, and found 33 paths, repeats included. The choices were of these sorts: H goes to a terminal F that isn't bonded to that Ga atom; H goes to a bridging F of the same Ga atom; H goes to a bridging F that isn't bonded to that Ga atom. 5 of the lowest paths were then tried in DFT. The record gives one that runs downhill from the gas if there is one, and otherwise the lowest, preferring those without side reactions. Each saddle has a negative curvature in DFT, and was followed down on both sides. A lower path, or another reaction altogether, may exist. Any barrier between the gas and the path's start wasn't searched for in DFT. Where a path's products lie above its saddle, it was ranked mostly by their energy in the potential.", "zero_point_terms": "They are harmonic, from the vibrations of 13 atoms at and around the reacting bonds, with all the others held.", "warnings": "The optimiser's points go through the program's interface for dynamics, which can warn of a trajectory's energy whenever the search jumps to an unrelated structure. A real change of electronic state at a given structure shows against its single point, and is then listed as a doubt."}, "known_errors": ["This sort missed our check against the temperatures at which chlorosilanes begin to exchange Cl for F on fluoride powders, which tests only an order. Over 14 cases, the path's highest point over the free reagent in r²SCAN+rVV10 put 16 of 22 like pairs (73%) in the measured order, where the mark was 75% and chance gives 50%. No other reagent or sort of surface was tested. Si(CH₃)₄, which doesn't react, lay above SiCl₄ on 5 of the 5 fluorides that have both values, where the mark was 5 of 6. No single step's measured barrier was found.", "A search with twice the effort and another seed led DFT to a highest saddle or a product over 0.1 eV lower in 8 of 28 repeated cases (by up to 1.19 eV), and to another sort of outcome in 3. On bare oxides alone, it found a lower one in 4 of 7. A finer k-mesh changed 14 cases' energies by 0.003 eV on average (0.4% of their mean size), and by at most 0.01.", "Molecules and crystals passed our check of the changes between like cases, against measured or tabulated enthalpies, which include the vibrations that these energies lack. r²SCAN+rVV10's mean errors, with their shares of the enthalpies' mean size, were 0.17 eV (5%) for 19 sublimations of halides, 0.10 eV (9%) for 13 gaseous dimers and adducts, 0.31 eV (33%) for 9 gas reactions that each exchange two to four F for Cl (half of it from InF₃ alone) and 0.33 eV (35%) for 4 reactions that form gaseous acetylacetonates. In the first two groups its values mostly lie above the enthalpies. On r²SCAN+rVV10's structures the four shares were 4, 8, 50 and 52% in HSE06-D3(BJ); 11, 10, 39 and 46% in rev-vdW-DF2; 43, 42, 41 and 53% in RPBE; 4, 5, 35 and 24% in ωB97M-V.", "Energies are electronic ones, extrapolated to no smearing, with no zero-point, thermal or entropy terms and no spin–orbit coupling. They hold for this slab and coverage, and the slab's size wasn't varied for this case.", "No deeper bound state was searched for in this case."], "doubts": ["Some of these results are doubtful; see the notes after them."], "reacting_bonds": {"site_and_mechanism": "H goes to a terminal F that isn't bonded to that Ga atom", "bonds_to_form": ["I138–Ga125", "H137–F134"], "bonds_to_break": ["H137–I138"], "bonds_free_to_break_or_stay": ["F134–Ga118"]}, "outcome": "Two saddles were found on the path. The step's largest rise is from the path's end to the products apart.", "values": [{"quantity": "barrier, for a later part of the step", "definition": "The energy of saddle 1 less that of the path's start. It's the path's largest rise from a minimum to a later saddle.", "eV": {"r²SCAN+rVV10": 0.12, "HSE06-D3(BJ)": 0.1, "rev-vdW-DF2": 0.11, "RPBE": 0.14, "ωB97M-V": 0.06}, "agreement": "The slab's 4 methods with dispersion span 0.06 eV, or 50% of r²SCAN+rVV10's value.", "zero_point_term_to_add_eV": {"r²SCAN+rVV10": 0.04}}, {"quantity": "saddle's energy from the gas, for a later part of the step", "definition": "The energy of saddle 1 less that of the reactants apart. It's negative where the saddle lies below the gas's level.", "eV": {"r²SCAN+rVV10": -0.83, "HSE06-D3(BJ)": -0.88, "rev-vdW-DF2": -0.7, "RPBE": -0.14, "ωB97M-V": -0.71}, "agreement": "The slab's 4 methods with dispersion agree on the sign, and span 0.18 eV, or 22% of r²SCAN+rVV10's value. RPBE, without dispersion, has the same sign as r²SCAN+rVV10.", "zero_point_term_to_add_eV": {"r²SCAN+rVV10": 0.11}}, {"quantity": "reverse barrier, for a part of the step", "definition": "The energy of saddle 1 less that of the path's end. It's the largest such rise on the way back from the path's end.", "eV": {"r²SCAN+rVV10": 0.51, "HSE06-D3(BJ)": 0.48, "rev-vdW-DF2": 0.5, "RPBE": 0.32, "ωB97M-V": 0.57}, "agreement": "The slab's 4 methods with dispersion span 0.09 eV, or 18% of r²SCAN+rVV10's value.", "zero_point_term_to_add_eV": {"r²SCAN+rVV10": -0.02}}, {"quantity": "largest rise", "definition": "Each method's own largest rise from one state to a later one, between the reactants and the products, among the states that it calculated. In r²SCAN+rVV10 it's from the path's end to the products apart.", "eV": {"r²SCAN+rVV10": 0.79, "HSE06-D3(BJ)": 0.59, "rev-vdW-DF2": 0.62, "RPBE": 0.14, "ωB97M-V": 0.69}, "agreement": "The slab's 4 methods with dispersion span 0.20 eV, or 25% of r²SCAN+rVV10's value.", "zero_point_term_to_add_eV": {"r²SCAN+rVV10": -0.07}}, {"quantity": "adsorption energy", "definition": "The energy of the adsorbed complex less that of the reactants apart. It's negative where the gas binds, before it reacts. Only places near the reacting sites were searched.", "eV": {"r²SCAN+rVV10": -0.77, "HSE06-D3(BJ)": -0.77, "rev-vdW-DF2": -0.67, "RPBE": -0.16, "ωB97M-V": -0.68}, "agreement": "The slab's 4 methods with dispersion agree on the sign, and span 0.10 eV, or 13% of r²SCAN+rVV10's value. RPBE, without dispersion, has the same sign as r²SCAN+rVV10.", "zero_point_term_to_add_eV": {"r²SCAN+rVV10": 0.05}}, {"quantity": "reaction energy", "definition": "The energy of the products apart less that of the reactants apart. It's negative where the step releases energy. The surface after was relaxed from this path's end, and may not be in its lowest form.", "eV": {"r²SCAN+rVV10": -0.55, "HSE06-D3(BJ)": -0.77, "rev-vdW-DF2": -0.58, "RPBE": -0.36, "ωB97M-V": -0.6}, "agreement": "The slab's 4 methods with dispersion agree on the sign, and span 0.22 eV, or 40% of r²SCAN+rVV10's value. RPBE, without dispersion, has the same sign as r²SCAN+rVV10.", "zero_point_term_to_add_eV": {"r²SCAN+rVV10": 0.06}}, {"quantity": "reaction energy before anything leaves", "definition": "The energy of the path's end less that of the reactants apart.", "eV": {"r²SCAN+rVV10": -1.34, "HSE06-D3(BJ)": -1.36, "rev-vdW-DF2": -1.2, "RPBE": -0.46, "ωB97M-V": -1.28}, "agreement": "The slab's 4 methods with dispersion agree on the sign, and span 0.16 eV, or 12% of r²SCAN+rVV10's value. RPBE, without dispersion, has the same sign as r²SCAN+rVV10.", "zero_point_term_to_add_eV": {"r²SCAN+rVV10": 0.13}}, {"quantity": "desorption energy of what leaves", "definition": "The energy of the products apart less that of the path's end. It includes the surface's relaxation afterwards, and no barrier to it was searched for.", "eV": {"r²SCAN+rVV10": 0.79, "HSE06-D3(BJ)": 0.59, "rev-vdW-DF2": 0.62, "RPBE": 0.1, "ωB97M-V": 0.69}, "agreement": "The slab's 4 methods with dispersion agree on the sign, and span 0.20 eV, or 25% of r²SCAN+rVV10's value. RPBE, without dispersion, has the same sign as r²SCAN+rVV10.", "zero_point_term_to_add_eV": {"r²SCAN+rVV10": -0.07}}, {"quantity": "reaction energy once the surface has settled", "definition": "The same equation's energy, with the surface after in the lowest form that a separate search found for the ligand on that atom. It was relaxed by DFT, at a cutoff of 570 eV throughout, and no path to it was calculated. This record's doubts don't cover that form.", "eV": {"r²SCAN+rVV10": -0.74, "rev-vdW-DF2": -0.75, "RPBE": -0.49, "HSE06-D3(BJ)": -1.01, "ωB97M-V": -0.72}, "agreement": "The slab's 4 methods with dispersion agree on the sign, and span 0.29 eV, or 39% of r²SCAN+rVV10's value. RPBE, without dispersion, has the same sign as r²SCAN+rVV10."}], "notes": ["Once the gas had left, the ligand moved to another atom, from Ga125 to Ga118.", "The bond H137–F134 is already made at the path's start, so the reagent is chemically bound there, and any barrier to that bond's forming is unknown.", "No rate is given, since the barrier or the vibrations that were calculated don't support one."], "states": {"about": "All of these are r²SCAN+rVV10's, unless a key names another method. An atom's number is its place in the cell, and a bonded neighbour is any atom within about 1.3 times the sum of the covalent radii, which at a saddle can be a mere contact. Energies count from the surface before the step, with any arriving gas far away. An imaginary wavenumber is from DFT's curvature along a direction that the optimiser's model gave, so its size is a lower limit. Stiff vibrations are the harmonic ones above 1300 cm⁻¹, of the atoms around the reacting bonds alone. A slab's gap and edges are those of the whole thin slab at its k-points, surface states and underside included, so they aren't the material's own. Where a molecule has no bound empty level, its LUMO is a state of its box. The dipole is the whole cell's, and is positive where its positive end is on top.", "in_order": [{"state": "the surface before the step", "is": "a minimum", "lengths_Å": {"F134–Ga118": 1.74}, "bonded_neighbours_Å": {"Ga118": "F134 1.74, F122 1.99, O90 1.87, O116 1.87, O106 2.05", "Ga125": "O102 1.85, O116 1.87, F109 1.93, F131 1.94, F129 1.98", "F134": "Ga118 1.74"}, "bader_charges_e": {"Ga118": 2.07, "Ga125": 2.11, "F134": -0.72}, "gap_eV": {"r²SCAN+rVV10": 3.34, "HSE06-D3(BJ)": 4.58}, "band_edges_from_the_vacuum_eV": {"r²SCAN+rVV10": {"highest_filled": -8.92, "lowest_empty": -5.59}, "HSE06-D3(BJ)": {"highest_filled": -9.83, "lowest_empty": -5.24}}, "dipole_e_Å": 0.0}, {"state": "the arriving gas", "is": "a molecule of HI", "lengths_Å": {"H137–I138": 1.61}, "stiff_vibrations_per_cm": [2320], "bonded_neighbours_Å": {"H137": "I138 1.61", "I138": "H137 1.61"}, "bader_charges_e": {"H137": -0.06, "I138": 0.06}, "homo_lumo_gap_eV": {"r²SCAN+rVV10": 5.61, "HSE06-D3(BJ)": 6.19}}, {"state": "the adsorbed complex", "is": "a minimum off the path, the lowest that was found with the gas whole, which may lie at another site", "energy_eV": -0.77, "lengths_Å": {"H137–I138": 1.63, "I138–Ga125": 2.81, "I138–F134": 2.73}, "stiff_vibrations_per_cm": [2254], "bonded_neighbours_Å": {"Ga125": "O116 1.89, O102 1.90, F109 1.96, F131 1.99, F129 2.14, I138 2.81", "F134": "Ga118 1.77", "H137": "I138 1.63", "I138": "H137 1.63, Ga125 2.81"}, "bader_charges_e": {"Ga125": 2.0, "F134": -0.74, "H137": -0.05, "I138": 0.28, "sum over the atoms from the gas": 0.23}, "gap_eV": {"r²SCAN+rVV10": 3.13, "HSE06-D3(BJ)": 3.97}, "dipole_e_Å": 0.5}, {"state": "the path's start", "is": "a minimum", "energy_eV": -0.95, "lengths_Å": {"I138–Ga125": 2.64, "H137–F134": 1.08, "H137–I138": 1.96, "F134–Ga118": 1.9}, "stiff_vibrations_per_cm": [1667], "bonded_neighbours_Å": {"Ga118": "O116 1.84, O90 1.85, O106 1.94, F134 1.90, F122 1.94", "Ga125": "O102 1.92, O116 1.93, F109 1.99, F131 2.01, F129 2.24, I138 2.64", "F134": "H137 1.08, Ga118 1.90", "H137": "F134 1.08, I138 1.96", "I138": "H137 1.96, Ga125 2.64"}, "bader_charges_e": {"Ga118": 2.06, "Ga125": 1.92, "F134": -0.71, "H137": 0.56, "I138": -0.29, "sum over the atoms from the gas": 0.27}, "gap_eV": {"r²SCAN+rVV10": 2.33, "HSE06-D3(BJ)": 3.14}, "dipole_e_Å": 0.22}, {"state": "saddle 1", "is": "a saddle", "energy_eV": -0.83, "lengths_Å": {"I138–Ga125": 2.69, "H137–F134": 0.99, "H137–I138": 2.23, "F134–Ga118": 2.01}, "angles_deg": {"H137–I138–Ga125": 93, "I138–H137–F134": 149, "Ga118–F134–H137": 99}, "imaginary_wavenumber_per_cm": 37, "stiff_vibrations_per_cm": [2748], "bonded_neighbours_Å": {"Ga118": "O116 1.84, O90 1.87, O106 1.94, F122 1.93, F134 2.01", "Ga125": "O116 1.92, O102 1.93, F109 1.98, F131 2.00, F129 2.12, I138 2.69", "F134": "H137 0.99, Ga118 2.01", "H137": "F134 0.99", "I138": "Ga125 2.69"}, "bader_charges_e": {"Ga118": 2.02, "Ga125": 1.97, "F134": -0.72, "H137": 0.67, "I138": -0.4}, "gap_eV": {"r²SCAN+rVV10": 2.61, "HSE06-D3(BJ)": 3.38}, "dipole_e_Å": 0.27}, {"state": "intermediate 1", "is": "a minimum", "energy_eV": -1.01, "lengths_Å": {"I138–Ga125": 3.41, "H137–F134": 0.94, "H137–I138": 2.7, "F134–Ga118": 2.25}, "stiff_vibrations_per_cm": [3749], "bonded_neighbours_Å": {"Ga118": "O116 1.87, O90 1.90, O106 2.07, F122 1.99, F134 2.25, I138 2.59", "Ga125": "O102 1.87, O116 1.88, F109 1.94, F131 1.95, F129 1.99", "F134": "H137 0.94, Ga118 2.25", "H137": "F134 0.94", "I138": "Ga118 2.59"}, "bader_charges_e": {"Ga118": 1.87, "Ga125": 2.08, "F134": -0.74, "H137": 0.74, "I138": -0.41}, "gap_eV": {"r²SCAN+rVV10": 2.51, "HSE06-D3(BJ)": 3.29}, "dipole_e_Å": 0.4, "other_bonds_since_the_reactants": "Ga118–I138 formed"}, {"state": "saddle 2", "is": "a saddle", "energy_eV": -0.99, "lengths_Å": {"I138–Ga125": 3.08, "H137–F134": 0.93, "H137–I138": 3.11, "F134–Ga118": 2.24}, "angles_deg": {"H137–I138–Ga125": 86, "I138–H137–F134": 95, "Ga118–F134–H137": 111}, "imaginary_wavenumber_per_cm": 150, "stiff_vibrations_per_cm": [3915], "bonded_neighbours_Å": {"Ga118": "O116 1.87, O90 1.89, O106 2.07, F122 1.97, F134 2.24, I138 2.62", "Ga125": "O102 1.89, O116 1.89, F109 1.95, F131 1.97, F129 2.02, I138 3.08", "F134": "H137 0.93, Ga118 2.24", "H137": "F134 0.93", "I138": "Ga118 2.62, Ga125 3.08"}, "bader_charges_e": {"Ga118": 1.88, "Ga125": 2.04, "F134": -0.74, "H137": 0.75, "I138": -0.39}, "gap_eV": {"r²SCAN+rVV10": 2.61, "HSE06-D3(BJ)": 3.4}, "dipole_e_Å": 0.45}, {"state": "the path's end", "is": "a minimum", "energy_eV": -1.34, "lengths_Å": {"I138–Ga125": 2.98, "H137–F134": 0.97, "H137–I138": 4.3, "F134–Ga118": 2.29}, "stiff_vibrations_per_cm": [3173], "bonded_neighbours_Å": {"Ga118": "O116 1.86, O90 1.93, O106 2.04, F122 1.97, F134 2.29, I138 2.61", "Ga125": "O116 1.89, O102 1.91, F109 1.96, F131 1.97, F129 2.05, I138 2.98", "F134": "H137 0.97, Ga118 2.29", "H137": "F134 0.97", "I138": "Ga118 2.61, Ga125 2.98"}, "bader_charges_e": {"Ga118": 1.89, "Ga125": 2.03, "F134": -0.78, "H137": 0.77, "I138": -0.34}, "gap_eV": {"r²SCAN+rVV10": 2.39, "HSE06-D3(BJ)": 3.19}, "dipole_e_Å": 0.35, "other_bonds_since_the_reactants": "Ga118–I138 formed"}, {"state": "the surface after the step", "is": "a minimum", "lengths_Å": {"I138–Ga125": 3.59}, "bonded_neighbours_Å": {"Ga118": "O116 1.88, O90 1.88, O106 2.05, F122 2.02, I138 2.50", "Ga125": "O102 1.86, O116 1.87, F109 1.94, F131 1.94, F129 1.98", "I138": "Ga118 2.50"}, "bader_charges_e": {"Ga118": 1.78, "Ga125": 2.09, "I138": -0.35}, "gap_eV": {"r²SCAN+rVV10": 2.16, "HSE06-D3(BJ)": 2.94}, "band_edges_from_the_vacuum_eV": {"r²SCAN+rVV10": {"highest_filled": -7.5, "lowest_empty": -5.34}, "HSE06-D3(BJ)": {"highest_filled": -7.93, "lowest_empty": -5.0}}, "dipole_e_Å": 0.18, "other_bonds_since_the_reactants": "Ga118–I138 formed"}, {"state": "the leaving gas", "is": "a molecule of HF", "lengths_Å": {"H137–F134": 0.92}, "stiff_vibrations_per_cm": [4093], "bonded_neighbours_Å": {"F134": "H137 0.92", "H137": "F134 0.92"}, "bader_charges_e": {"F134": -0.72, "H137": 0.72}, "homo_lumo_gap_eV": {"r²SCAN+rVV10": 9.74, "HSE06-D3(BJ)": 10.74}}]}, "structures": {"about": "Positions in Å of the reacting groups and the atoms that hold them, with the vacuum along +z. The minima and saddles are r²SCAN+rVV10's. The slab is periodic in its plane, so two bonded atoms may be printed a cell apart.", "the path's start": "O90 4.21 4.13 13.39; O102 4.32 0.07 13.79; O106 1.58 3.94 13.49; F109 5.74 2.15 14.79; O116 2.82 2.19 14.91; Ga118 3.02 4.02 14.79; F122 2.78 5.94 14.85; Ga125 4.24 1.02 15.46; F129 6.03 -0.16 16.14; F131 2.72 -0.02 16.28; F134 3.47 4.39 16.60; H137 3.86 3.56 17.16; I138 4.66 1.92 17.91", "saddle 1": "O90 4.19 4.12 13.42; O102 4.33 0.06 13.75; O106 1.57 3.95 13.46; F109 5.77 2.15 14.70; O116 2.81 2.14 14.81; Ga118 2.95 3.97 14.82; F122 2.90 5.90 14.93; Ga125 4.28 1.05 15.41; F129 5.96 -0.02 16.11; F131 2.81 0.02 16.28; F134 1.92 4.15 16.54; H137 2.52 3.64 17.14; I138 4.53 2.74 17.49", "saddle 2": "O90 4.20 4.12 13.42; O102 4.33 0.03 13.69; O106 1.62 3.93 13.48; F109 5.75 2.13 14.70; O116 2.82 2.10 14.80; Ga118 3.08 3.95 14.94; F122 2.83 5.90 14.94; Ga125 4.28 1.01 15.31; F129 5.86 0.03 16.10; F131 2.88 0.03 16.29; F134 1.28 4.12 16.26; H137 1.31 3.51 16.96; I138 4.41 3.48 17.15", "the path's end": "O90 4.18 4.14 13.46; O102 4.34 0.05 13.71; O106 1.61 3.93 13.47; F109 5.77 2.14 14.70; O116 2.81 2.10 14.77; Ga118 3.00 3.94 14.97; F122 2.80 5.90 14.96; Ga125 4.28 1.05 15.34; F129 5.88 0.04 16.11; F131 2.88 0.03 16.29; F134 1.16 4.03 16.32; H137 0.19 4.09 16.26; I138 4.35 3.41 17.14"}, "notes_on_the_results": {"doubts": ["At the path's start H137–I138 parted already. No saddle was located for that, and one may lie higher.", "At saddle 1 none of the step's own bonds is clearly forming or breaking: each is either well beyond a bond's length or little changed by the unstable mode, in which I138 moves most. So it's either a very loose saddle or that of another motion on the way, such as a group's turning. Values that rest on it are this path's, and a better path may lie lower."]}, "run_times": ["search for a molecule's low forms with the learned potential OrbMol-v2, 2 runs (2 atoms): 9 to 16 s each on 8 vCPUs (AMD EPYC).", "search for the step's paths with the learned potential PET-MAD and D3(BJ) (138 atoms): 5,129 s on 16 vCPUs (AMD EPYC).", "r²SCAN+rVV10 relaxation, with the learned potential PET-MAD choosing the steps, 8 runs (136 to 138 atoms): 42 to 287 s each on 16 vCPUs (AMD EPYC, Intel Xeon).", "r²SCAN+rVV10 single point, with a search for lower electronic states, 13 runs (136 to 138 atoms): 65 to 372 s each on 16 vCPUs (AMD EPYC, Intel Xeon).", "r²SCAN+rVV10 relaxation of a molecule in the DFT code, with the learned potential PET-MAD choosing the steps, 3 runs (2 atoms): 15 to 26 s each on 8 vCPUs (AMD EPYC).", "r²SCAN+rVV10 single point of a molecule in the DFT code, with a search for lower electronic states, 5 runs (2 atoms): 14 to 56 s each on 8 vCPUs (AMD EPYC).", "r²SCAN+rVV10 search for saddles and their ends in the DFT code, with the learned potential PET-MAD choosing the steps (138 atoms): 1,849 s on 16 vCPUs (AMD EPYC).", "rev-vdW-DF2 single point of a molecule in the DFT code, with a search for lower electronic states, 4 runs (2 atoms): 14 to 21 s each on 8 vCPUs (AMD EPYC).", "RPBE single point of a molecule in the DFT code, with a search for lower electronic states, 4 runs (2 atoms): 8 to 11 s each on 8 vCPUs (AMD EPYC).", "HSE06-D3(BJ) single point of a molecule in the DFT code, with a search for lower electronic states, 4 runs (2 atoms): 13 to 23 s each on 8 vCPUs (AMD EPYC, Intel Xeon).", "ωB97M-V single point of a molecule in the DFT code, with a search for lower electronic states, 4 runs (2 atoms): 36 to 90 s each on 8 vCPUs (AMD EPYC).", "rev-vdW-DF2 single point, with a search for lower electronic states, 4 runs (136 to 138 atoms): 44 to 81 s each on 16 vCPUs (AMD EPYC, Intel Xeon).", "RPBE single point, with a search for lower electronic states, 4 runs (136 to 138 atoms): 32 to 85 s each on 16 vCPUs (AMD EPYC, Intel Xeon).", "HSE06-D3(BJ) single point, with a search for lower electronic states, 2 runs (136 to 138 atoms): 15 to 17 s each on one H100.", "ωB97M-V single point, with a search for lower electronic states, 2 runs (136 to 138 atoms): 33 to 41 s each on one H100.", "rev-vdW-DF2 single points on 6 structures in the DFT code, with a search for lower electronic states (138 atoms): 568 s on 16 vCPUs (Intel Xeon).", "RPBE single points on 6 structures in the DFT code, with a search for lower electronic states (138 atoms): 239 s on 16 vCPUs (AMD EPYC).", "HSE06-D3(BJ) single points on 6 structures in the DFT code, with a search for lower electronic states (138 atoms): 101 s on one H100.", "ωB97M-V single points on 6 structures in the DFT code, with a search for lower electronic states (138 atoms): 218 s on one H100.", "r²SCAN+rVV10 force constants by finite differences in the DFT code, 8 runs (136 to 138 atoms): 707 to 1,663 s each on 16 vCPUs (AMD EPYC, Intel Xeon).", "r²SCAN+rVV10 force constants by finite differences in the DFT code, 2 runs (2 atoms): 35 to 41 s each on 8 vCPUs (AMD EPYC).", "HSE06-D3(BJ) single point, with a search for lower electronic states (136 atoms): 14 s on one H200.", "ωB97M-V single point, with a search for lower electronic states (136 atoms): 46 s on one H200.", "search for low forms with the learned potential PET-MAD and D3(BJ) (136 atoms): 1,451 s on 16 vCPUs (AMD EPYC).", "HSE06-D3(BJ) single point, with a search for lower electronic states (136 atoms): 295 s on 16 vCPUs (AMD EPYC).", "ωB97M-V single point, with a search for lower electronic states (136 atoms): 4,003 s on 16 vCPUs (Intel Xeon).", "r²SCAN+rVV10 relaxation of a molecule in the DFT code, with the learned potential OrbMol-v2 choosing the steps, 2 runs (2 atoms): 12 s each on 16 vCPUs (AMD EPYC)."]}